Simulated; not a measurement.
{"formula": "BaCeMoN4", "space_group": "P2_1/m", "property": "spin–orbit splittings at the band edges", "method": {"name": "r²SCAN with spin–orbit coupling", "program": "dft", "known_error": "In our tests on 11 semiconductors with no atom heavier than tellurium, r²SCAN's split-off energies were typically 5% under the measured ones (in Carrier and Wei, arXiv:cond-mat/0403409), while its gaps are usually too narrow, and its spin splittings have had only one test against measurement (Sakano et al., arXiv:1205.3005)."}, "notes": ["The bands, and so the gap, were made self-consistent with spin–orbit coupling, with no atom moved.", "The crystal has an inversion, which with time reversal keeps every level twofold, so no band's spins are split.", "Coordinates of k are in the reciprocal axes of the conventional cell.", "The remaining notes are on the crystal's structure and ground state.", "The gap in r²SCAN is typically 20 to 30% too narrow, by our tests."], "structure": {"cell": {"a": 6.076, "b": 5.956, "c": 7.424, "beta": 107.63}, "sites": [["Ba", "2e", 0.2121, 0.25, 0.4294], ["Ce", "2e", 0.2952, 0.25, 0.9544], ["Mo", "2e", 0.7552, 0.25, 0.8327], ["N", "2e", 0.9514, 0.25, 0.684], ["N", "2e", 0.9612, 0.25, 0.0654], ["N", "4f", 0.4494, 0.5087, 0.1919]], "relaxed_in": "r²SCAN", "starting_structure": "a calculated one from the Alexandria database"}, "values": {"r²SCAN_gap_without_the_coupling_eV": 1.32, "r²SCAN_gap_with_the_coupling_eV": 1.25, "valence_top_at": "near k = (0.5, 0, −0.04)", "conduction_bottom_at": "near k = (0.5, 0, −0.04)", "valence_spin_splitting_meV": 0, "valence_spin_splitting_coefficient_α_eV_Å": 0, "conduction_spin_splitting_meV": 0, "conduction_spin_splitting_coefficient_α_eV_Å": 0}, "ground_state": {"method": "r²SCAN", "program": "dft", "energy_above_hull_meV_per_atom": 39, "magnetic_order": "none"}, "notes_on_the_results": {"notes": ["Without the coupling, neither edge is a threefold level that lies clear of the other bands, so no split-off energy is given."]}, "run_times": {"this_property": ["r²SCAN+SOC single point with band energies (14 atoms, 36 k-points, with a search for the band edges over many further k-points): 22 s on 16 vCPUs (Intel Xeon)."]}}